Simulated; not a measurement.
{"material": "amorphous La₅₄Y₂₄Al₂₂ oxynitride with 39% N", "nominal_atomic_percent": {"Al": 9.76, "La": 23.94, "N": 21.71, "O": 33.95, "Y": 10.64}, "how_its_cells_were_made": "The learned potential PET-MAD-S 1.6 cooled 6 melts of about 97 atoms (starting temperature 3600 to 4300 K) at 80 to 96 K/ps, with its pressure corrected to DFT's, to 45% of their starting temperature, and then to 300 K in a few ps. VASP, in r²SCAN+rVV10 without spin, then relaxed each glass's atoms and volume at 0 K. Springs kept the hot anions from pairing. So fast a quench leaves more disorder than a real glass has, and the composition may really crystallise or unmix.", "cell": "Number 2 of 6. One cell's values scatter about the glass's.", "atoms_in_the_cell": {"Al": 9, "La": 23, "N": 21, "O": 33, "Y": 11}, "structure": {"method": "A learned potential's quench, last relaxed in r²SCAN+rVV10 by our DFT code.", "cubic_cell_side_angstrom": 11.633, "positions_angstrom": {"Al": [[7.63, 11.34, 5.22], [0.97, 2.5, 1.11], [3.58, 0.9, 0.25], [0.87, 11.5, 3.27], [6.09, 0.62, 2.94], [6.99, 4.16, 6.9], [2.03, 5.47, 8.94], [4.05, 10.3, 4.78], [8.21, 5.86, 4.11]], "La": [[5.16, 4.51, 4.42], [3.57, 9.71, 1.71], [10.43, 4.99, 8.81], [1.4, 11.05, 6.33], [4.1, 7.41, 10.32], [6.39, 9.71, 8.34], [9.67, 3.47, 0.44], [8.85, 7.88, 10.42], [7.64, 1.51, 9.09], [3.34, 1.77, 3.29], [0.13, 6.68, 0.43], [2.61, 6.81, 3.42], [1.87, 3.71, 6.39], [0.67, 1.57, 9.06], [0.17, 10.84, 11.52], [0.69, 8.29, 8.72], [10.6, 8.92, 4.15], [4.22, 3.13, 9.1], [5.69, 2.98, 0.87], [6.6, 10.67, 0.21], [9.86, 10.69, 8.11], [6.64, 8.61, 4.09], [4.2, 7.22, 6.68]], "N": [[0.83, 1.66, 6.74], [4.14, 4.81, 2.34], [0.73, 10.77, 8.75], [2.48, 11.18, 11.39], [3.29, 7.35, 1.06], [7.58, 3.12, 10.99], [2.58, 11.14, 3.89], [11.25, 4.14, 5.54], [9.88, 7.14, 8.22], [9.07, 7.14, 5.08], [6.04, 2.47, 3.2], [9.86, 1.43, 8.24], [5.8, 11.33, 4.59], [6.56, 6.32, 3.51], [9.9, 5.59, 10.92], [4.07, 8.54, 4.23], [4.73, 0.41, 1.65], [11.38, 10.43, 2.21], [1.67, 6.41, 10.43], [0.67, 4.33, 1.35], [8.24, 10.38, 9.89]], "O": [[4.97, 9.67, 10.48], [0.17, 6.67, 3.71], [1.81, 3.72, 8.99], [7.61, 0.29, 2.03], [3.76, 2.53, 5.44], [6.31, 8.33, 6.42], [4.77, 1.59, 10.77], [0.14, 8.77, 6.18], [11.14, 8.64, 10.82], [7.85, 10.99, 6.9], [6.86, 7.34, 9.08], [8.57, 1.17, 4.86], [7.13, 6.65, 0.09], [5.61, 0.19, 8.54], [4.88, 4.81, 10.97], [1.06, 1.52, 2.59], [2.74, 2.46, 0.67], [5.92, 9.01, 1.71], [3.17, 1.29, 8.27], [0.97, 5.97, 7.61], [3.7, 5.62, 8.48], [7.78, 4.35, 5.31], [9.07, 4.88, 2.89], [11.28, 11.61, 4.65], [8.59, 10.21, 4.19], [8.09, 4.69, 8.16], [11.48, 1.8, 11.56], [9.95, 2.39, 2.63], [5.91, 5.52, 6.72], [3.14, 8.64, 8.57], [6.17, 2.71, 7.43], [3.14, 5.62, 5.29], [3.78, 10.64, 6.52]], "Y": [[7.03, 5.21, 10.19], [9.64, 0.22, 2.94], [3.38, 10.87, 9.28], [11.14, 6.47, 5.97], [11.16, 4.45, 3.33], [7.85, 6.86, 7.09], [8.11, 2.93, 3.7], [10.49, 1.98, 6.03], [4.87, 0.96, 6.61], [5.59, 6.67, 1.58], [2.85, 4.87, 0.58]]}}, "density": {"method": "The volume that VASP's r²SCAN+rVV10 gave after the learned potential's quench.", "known_error": "It was 4% from the measured density (root mean square) in 45 oxide glasses and dense films.", "g_per_cm3": 5.53}, "thermal_conductivity": {"method": "Calculated by the harmonic theory of Allen and Feldman, in r²SCAN+rVV10 without spin, by our plane-wave PAW DFT code. That relaxed the cell's atoms again at its volume, to 0.003 eV/Å, and found its force constants by perturbation theory, at 500 eV and Γ. They were interpolated to 4×4×4 wavevectors, with the long-ranged forces of the Born charges. A mode's diffusivity sums its couplings to the others by the heat flux, and we gave that sum's delta function a Gaussian's standard deviation of 0.96 meV, which is four spacings of the lower half of the modes. The modes have Bose–Einstein statistics, and the structure is frozen at every temperature. Anharmonicity, the long free paths of sound waves, any electrons' heat and a film's interfaces are left out.", "known_error": "It usually reads low, and it failed its check on films. For about 55 bulk oxide glasses at room temperature, it gave a median 0.8 of the measured value, and 0.65 to 1.1 for eight in ten. About a quarter of those were measured as diffusivities, which we multiplied by our own heat capacities. For 19 oxide and nitride films the median was 0.8 too, but that range was 0.5 to 1.6, and it predicted the changes between one laboratory's films no better than assuming none. In–Zn and In–Ga–Zn oxides read 0.45 to 0.75, and no oxide of Hf or Zr could be checked. Other temperatures are nearly unchecked, and the cold values can be much lower still, as Si₃N₄'s was at 100 K.", "at_300_k_w_per_m_k": 0.724, "along_x_y_and_z_at_300_k_w_per_m_k": [0.732, 0.74, 0.699], "by_temperature_w_per_m_k": {"100 K": 0.396, "150 K": 0.531, "200 K": 0.623, "250 K": 0.683, "300 K": 0.724, "400 K": 0.771, "500 K": 0.796, "600 K": 0.811}}, "dielectric_response": {"method": "Perturbation theory in r²SCAN+rVV10 by our DFT code, on a shifted 2×2×2 mesh, with the ions' part from the harmonic modes at Γ. One soft mode can dominate that part in a cell.", "known_error": "These weren't themselves checked against measurements. In 356 oxide cells both constants were a median 2% above those of a method in VASP, whose static constant erred by about 25% against measured oxides. That one was 1.6 to 1.8 times too high for five of nine films with much La or Zr, and only 0.4 to 0.6 of the four highest measured constants, those of Nb₂O₅, SrTa₂O₆, LaLuO₃ and a bismuth borate.", "electronic_dielectric_constant": 5.14, "static_dielectric_constant": 24.6, "mean_born_charges_e": {"Al": 2.58, "La": 3.91, "N": -3.2, "O": -2.58, "Y": 3.59}}, "run_times": ["r²SCAN+rVV10 relaxation, perturbation theory with a field and Allen–Feldman sums in our DFT code (97 atoms): 536 s on 16 vCPUs (AMD EPYC)."]}